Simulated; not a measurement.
{"formula": "Li2ZnGe", "space_group": "F-43m", "property": "an insulator's quasiparticle gap, as photoemission measures it", "method": {"name": "G₀W₀, starting from the crystal as relaxed in r²SCAN", "program": "dft", "settings": {"start": "HSE06"}, "as_run": ["G₀W₀ from HSE06, by the DFT code, on the structure that r²SCAN relaxed in the DFT code, with the screening's full dependence on frequency and without spin–orbit coupling or phonons."], "by_quantity": ["band gap, least direct gap: G₀W₀ from HSE06"], "in_general": "One step of many-body perturbation theory corrects a starting functional's band edges for screened exchange and correlation. Excitons, phonons and spin–orbit coupling, which usually lower absorption edges, are left out. Started from r²SCAN it averaged 0.1 eV above 24 simple solids' measured gaps, and started from HSE06 0.3, scattering by 0.2. From r²SCAN, shallow filled d levels left gaps too narrow, by 1.4 eV in CuCl and 0.5 in ZnO, probably partly because our basis is incomplete. The DFT code calculates the quasiparticle levels. Our own scripts extrapolate them in plane waves and k-points, interpolate the corrections onto the crystal's denser bands, and for heavy atoms may estimate spin–orbit coupling from its effect in r²SCAN."}, "notes": ["G₀W₀ from HSE06, by the DFT code, on the structure that r²SCAN relaxed in the DFT code, with the screening's full dependence on frequency and without spin–orbit coupling or phonons."], "values": {"band_gap_by_G₀W₀_from_HSE06_in_eV": 0.46, "least_direct_gap_by_G₀W₀_from_HSE06_in_eV": 1.39, "excess_of_the_least_direct_gap_over_the_band_gap_by_G₀W₀_from_HSE06_in_eV": 0.93}, "structure": {"cell": {"a": 6.099}, "sites": [["Li", "4a", 0, 0, 0], ["Li", "4c", 0.25, 0.25, 0.25], ["Zn", "4b", 0.5, 0.5, 0.5], ["Ge", "4d", 0.75, 0.75, 0.75]], "relaxed_in": "r²SCAN", "starting_structure": "a measured one from the Crystallography Open Database"}, "notes_on_the_results": {"notes": ["Band gap by G₀W₀: 0.46 eV, indirect, from Γ to X. The least direct gap is 1.39 eV, at Γ.", "In HSE06, G₀W₀'s two edge states lie 0.36 eV apart. With bare exact exchange in place of HSE06's exchange and correlation they would lie 4.1 eV apart, so screening takes back 3.6 eV. The quasiparticles' weights Z are 0.78 at the top and 0.78 at the bottom.", "Convergence: 343 k-points, with the screening and the empty bands cut off at 100 eV, give an unconverged 0.37 eV. Extrapolating the mesh, from 128 and 343 points, changes that by +0.01 eV. Extrapolating the basis, by runs with harder PAW files and cutoffs of up to 600 eV on a coarser mesh, changes it by +0.08 eV. The numerical error is about ±0.08 eV, mostly from carrying the basis's effect from the coarser mesh to the edge states.", "Spin–orbit coupling narrows r²SCAN's gap by 0.06 eV."], "on_the_method": {"caveats": ["The numerical error is about ±0.08 eV, mostly from carrying the basis's effect from the coarser mesh to the edge states."], "uncertainty_of_the_calculation": {"band gap": "0.08 eV"}}}, "run_times": {"this_calculation": ["G₀W₀@HSE06 quasiparticle energies with their ground state, 3 runs (4 atoms, 145 bands, 100 eV screening cutoff): from 4 s (2×2×2 k-mesh) to 32 s (7×7×7 k-mesh) on 4 vCPUs (AMD EPYC), summing to 50 s.", "G₀W₀@HSE06 quasiparticle energies with their ground state, 3 runs (4 atoms, 2×2×2 k-mesh): from 10 s (1,050 bands, 400 eV screening cutoff) to 16 s (1,912 bands, 600 eV screening cutoff) on 16 vCPUs, summing to 41 s.", "r²SCAN single point with band energies (4 atoms, 7×7×7 k-mesh, bands at 25 k-points): 3 s on 4 vCPUs (AMD EPYC).", "r²SCAN+SOC single point with band energies (4 atoms, 7×7×7 k-mesh, with a search for the band edges over many further k-points): 5 s on 4 vCPUs (AMD EPYC).", "Together these used 15 vCPU-minutes."]}}